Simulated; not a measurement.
{"formula": "LiTl3Te2", "space_group": "Ibam", "property": "Bader charges", "method": {"name": "r²SCAN+rVV10, with Bader's analysis of the density", "program": "our DFT code", "known_error": "In our tests on over 100 crystals, our DFT code's and VASP's mean charges of an element differed by 0.01 e in the median, and by about 0.3 e at most, in perchlorates, where our DFT code's match a calculation with all the electrons."}, "notes": ["A Bader charge is not an oxidation state: in a salt it's usually smaller, and in an alloy it also counts how the atoms share the space.", "Our own script averages the atoms' charges, and gives any maximum of the density on a bond between two like atoms of a non-metal or metalloid to those atoms.", "The values leave out spin–orbit coupling."], "caution": "The crystal's structure or ground state is in some doubt; see the notes after the results.", "values": {"mean_charges_e": {"Li": 0.88, "Tl": 0.37, "Te": -1.0}, "mean_basin_volumes_Å3": {"Li": 4.1, "Tl": 31.7, "Te": 45.5}}, "structure": {"cell": {"a": 7.419, "b": 14.604, "c": 7.021}, "sites": [["Li", "4a", 0, 0, 0.25], ["Tl", "4b", 0.5, 0, 0.25], ["Tl", "8j", 0.2503, 0.1632, 0], ["Te", "8j", 0.1887, 0.8779, 0]], "relaxed_in": "r²SCAN+rVV10", "starting_structure": "a calculated one from the Alexandria database"}, "ground_state": {"method": "r²SCAN+rVV10", "program": "our DFT code", "energy_above_hull_meV_per_atom": 68, "magnetic_order": "none"}, "notes_on_the_results": {"notes": ["The remaining notes are on the crystal's structure and ground state.", "In r²SCAN+rVV10, a gap as narrow as this crystal's is often half the real one, or less."]}, "run_times": {"this_property": ["Our DFT code, r²SCAN+rVV10 single point with Bader charges (12 atoms, 96 k-points): 53 s on 4 vCPUs (Intel Xeon)."]}}